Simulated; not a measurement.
{"material": "Hf0.5Zr0.5O2 with Sc on 6.25% of the cation sites and F on 3.12% of the anion sites, stress-free", "series": ["Hf0.5Zr0.5O2 with 2 X on cation sites and 2 F on anion sites, in a cell of 32 formula units, stress-free: the element X changes", "Hf0.5Zr0.5O2 with n Sc on cation sites and n F on anion sites, in a cell of 32 formula units, stress-free: the number n changes", "Fluorite oxides with 2 Sc on cation sites and 2 F on anion sites, in a cell of 32 formula units, stress-free: the host changes", "Hf0.5Zr0.5O2 with 2 Sc on cation sites and 2 X on anion sites, in a cell of 32 formula units, stress-free: the element X changes"], "method": "Plane-wave PAW DFT in our DFT code, with static nuclei, in a neutral periodic cell of 32 formula units, Hf15Zr15Sc2O62F2. Structures were searched with the learned potential PET-MAD, which also proposed the steps, and relaxed on r²SCAN+rVV10's forces at the k-point (¼, ¼, ¼). Values in r²SCAN, PBEsol and LDA are each relaxed again in that functional, on its own lattice, and HSE06's are single points on the r²SCAN+rVV10 structures. Energies, gaps and charges are taken on four k-points that include Γ, after a search for lower electronic states, which also tries spin in the main method, and in the others if the gap is narrow. A gap is between the last filled and the first empty level there, a defect's included. The smooth cutoff is centred at 570 eV, or 510 eV in HSE06. The cell's edges are free and its angles held, but for the monoclinic phase's own. The polar phase's long axis is a, its polar and spacer layers alternate along b, and its polar axis is c. Space groups are those of the pure oxides. Each phase was tested for a plateau by relaxing its atoms further, towards 0.001 eV/Å, and then its cell if they moved, and any fall of over 0.5 meV per formula unit was kept. The cations are in one fixed quasi-random arrangement. Coordinations are Hoppe's effective ones, with their weighted bond lengths. PET-MAD tried each compensating vacancy or guest anion on each site in turn, separately in each stress-free phase. The search for the tetragonal phase leans against forms in which Hf and Zr lose their eighth bond, and of two searches for a sevenfold phase, one that keeps it whole is preferred to one that half collapses. Two cells' levels are lined up by the mean electrostatic potential at their O atoms. There is no vibrational, surface or interface energy.", "known_errors": ["The checks against measurements give mean differences, for r²SCAN+rVV10 unless another method is named. Our marks were set beforehand. A value's is in brackets, and changes between compositions or stresses have to be within 50% of their size, with 80% going the right way.", "The polar phase's lattice constants, against measured ones of HfO2 with Ce, Y or Zr and of ZrO2: 0.6% off on 16 values (mark 1%). This met our marks.", "The HSE06 gap, against a film of Hf0.5Zr0.5O2: 6% too high on 1 value (mark 10%). This met our marks.", "The tetragonal phase's energy over the monoclinic's at 0 K, against the heats of that change in hot HfO2 and ZrO2: 28% too high on 2 values (mark 30%); the change is 98% off. This missed our marks.", "Whether the dopants with which one lab found a high remanent polarisation (Y, La, Sr, Ba, Nd, Sm and Er) favour polar over monoclinic HfO2, at 6.25%, more than those with a low one (Al, Ga, In, Mg, Co and Ni): 42 of 42 pairs go the right way. This met our marks. The order within either group wasn't tested.", "Which way HfO2's phases move with more Y, Sr, Ba, Mg or Ce, against experiment: 5 of 6 go the right way. This met our marks. The wrong one is Mg's.", "Other dopants weren't checked, nor the effects of vacancies or strain.", "VASP's r²SCAN+rVV10 differs by 6% on 23 energies (of 36 meV per formula unit on average).", "In undoped crystals, on 33 energies (of 47 meV per formula unit on average), the differences from the RPA are 6% for r²SCAN+rVV10, 33% for r²SCAN, 13% for PBEsol, 35% for LDA and 50% for HSE06.", "A doped cell's stress-free phases are searched twice, the second time harder. So a lower form may remain.", "Another quasi-random arrangement of the dopants changed 84 energies between phases by 24% on average, and 28 meV per formula unit at most."], "doubts": ["Some of these results are doubtful; see the notes after them."], "energy_over_the_polar_phase_meV_per_formula_unit": {"monoclinic (P2₁/c)": {"r²SCAN+rVV10": -37.0, "r²SCAN": -53.6, "PBEsol": -54.4, "LDA": -42.4, "HSE06": -64.4, "methods_agree_on_the_sign": "yes"}, "antipolar orthorhombic (Pbca)": {"r²SCAN+rVV10": -15.5, "r²SCAN": -11.9, "PBEsol": -12.7, "LDA": -14.7, "HSE06": -9.1, "methods_agree_on_the_sign": "yes"}, "tetragonal (P4₂/nmc)": {"r²SCAN+rVV10": 57.4, "r²SCAN": 58.7, "PBEsol": 53.3, "LDA": 43.6, "HSE06": 56.6, "methods_agree_on_the_sign": "yes"}, "non-polar orthorhombic (Pbcn)": {"r²SCAN+rVV10": 95.1, "r²SCAN": 53.8, "PBEsol": 90.4, "HSE06": 25.6, "methods_agree_on_the_sign": "yes among these, but there is no value in LDA"}}, "lowest_of_these": {"r²SCAN+rVV10": "monoclinic", "r²SCAN": "monoclinic", "PBEsol": "monoclinic", "LDA": "monoclinic", "HSE06": "monoclinic"}, "r²SCAN+rVV10_over_the_polar_phase_in_two_other_quasi_random_arrangements_searched_once_meV_per_formula_unit": [{"monoclinic": -36.9, "antipolar": -12.3, "tetragonal": 55.6, "Pbcn": 86.8}, {"monoclinic": -40.0, "antipolar": -15.2, "tetragonal": 54.1, "Pbcn": 90.6}], "changes": {"from": "Hf0.5Zr0.5O2, stress-free", "the monoclinic (P2₁/c) phase's energy over the polar phase's, in meV per formula unit": {"r²SCAN+rVV10": 1.9, "r²SCAN": 2.1, "PBEsol": 2.0, "LDA": 1.8, "HSE06": 1.2, "methods_agree_on_the_sign": "too close to tell"}, "the antipolar orthorhombic (Pbca) phase's energy over the polar phase's, in meV per formula unit": {"r²SCAN+rVV10": 1.3, "r²SCAN": 1.1, "PBEsol": 1.3, "LDA": 1.2, "HSE06": 1.4, "methods_agree_on_the_sign": "too close to tell"}, "the tetragonal (P4₂/nmc) phase's energy over the polar phase's, in meV per formula unit": {"r²SCAN+rVV10": 3.5, "r²SCAN": 2.3, "PBEsol": 2.8, "LDA": 4.4, "HSE06": 2.4, "methods_agree_on_the_sign": "yes"}, "the non-polar orthorhombic (Pbcn) phase's energy over the polar phase's, in meV per formula unit": {"r²SCAN+rVV10": 6.8, "r²SCAN": 7.3, "PBEsol": 4.9, "HSE06": 6.1, "methods_agree_on_the_sign": "yes among these, but there is no value in LDA"}, "the polar phase's gap, in eV": {"r²SCAN+rVV10": -0.04, "r²SCAN": -0.04, "PBEsol": -0.03, "LDA": -0.03, "HSE06": -0.03, "methods_agree_on_the_sign": "too close to tell"}, "the polar phase's last filled and first empty levels, in eV": {"HSE06": [-0.01, -0.04]}}, "phases": {"polar orthorhombic (Pca2₁)": {"search": "PET-MAD relaxed 171 starts, of which 171 kept this phase, and r²SCAN+rVV10 refined 14.", "r²SCAN+rVV10": {"a_b_c_A": [5.247, 5.038, 5.068], "volume_per_cation_site_A3": 33.49, "by_element": {"Sc": {"coordination": 6.9, "bond_A": 2.148, "bader_charge_e": 2.14}, "Hf": {"coordination": 6.8, "bond_A": 2.131, "bader_charge_e": 2.73}, "Zr": {"coordination": 6.7, "bond_A": 2.144, "bader_charge_e": 2.69}, "O": {"coordination": 3.4, "bond_A": 2.135, "bader_charge_e": -1.35}, "F": {"coordination": 2.9, "bond_A": 2.211, "bader_charge_e": -0.82}}, "mean_anion_shifts_from_fluorite_A": {"tetragonal_along_a": 0.353, "polar_along_c": 0.285, "antipolar_along_c": 0.285}, "rms_shift_from_the_pure_phase_A": 0.05}, "r²SCAN": {"a_b_c_A": [5.263, 5.049, 5.083]}, "PBEsol": {"a_b_c_A": [5.239, 5.032, 5.061]}, "LDA": {"a_b_c_A": [5.193, 4.994, 5.018]}, "gap_eV": {"r²SCAN+rVV10": 4.54, "r²SCAN": 4.54, "PBEsol": 4.0, "LDA": 4.02, "HSE06": 5.69}, "lowest_sites_found": [{"what": "F", "bonded_sites": ["Hf", "Sc", "Zr"], "nearest_dopant_A": 2.0}, {"what": "F", "bonded_sites": ["Hf", "Sc", "Zr"], "nearest_dopant_A": 2.0}]}, "monoclinic (P2₁/c)": {"search": "PET-MAD relaxed 171 starts, of which 171 kept this phase, and r²SCAN+rVV10 refined 13.", "r²SCAN+rVV10": {"a_b_c_A": [5.283, 5.115, 5.197], "angles_deg": [90.0, 90.0, 99.3], "volume_per_cation_site_A3": 34.65, "by_element": {"Sc": {"coordination": 6.8, "bond_A": 2.144, "bader_charge_e": 2.14}, "Hf": {"coordination": 6.7, "bond_A": 2.127, "bader_charge_e": 2.72}, "Zr": {"coordination": 6.7, "bond_A": 2.138, "bader_charge_e": 2.68}, "O": {"coordination": 3.5, "bond_A": 2.133, "bader_charge_e": -1.35}, "F": {"coordination": 2.9, "bond_A": 2.185, "bader_charge_e": -0.81}}}, "r²SCAN": {"a_b_c_A": [5.316, 5.139, 5.192], "angles_deg": [90.0, 90.0, 99.5]}, "PBEsol": {"a_b_c_A": [5.29, 5.119, 5.181], "angles_deg": [90.0, 90.0, 99.6]}, "LDA": {"a_b_c_A": [5.232, 5.072, 5.151], "angles_deg": [90.0, 90.0, 99.6]}, "gap_eV": {"r²SCAN+rVV10": 4.33, "r²SCAN": 4.34, "PBEsol": 3.77, "LDA": 3.77, "HSE06": 5.44}, "last_filled_and_first_empty_levels'_shifts_from_the_polar_phase_eV": {"HSE06": [0.0, -0.25]}, "lowest_sites_found": [{"what": "F", "bonded_sites": ["Hf", "Sc", "Zr"], "nearest_dopant_A": 2.0}, {"what": "F", "bonded_sites": ["Hf", "Sc", "Zr"], "nearest_dopant_A": 2.0}]}, "antipolar orthorhombic (Pbca)": {"search": "PET-MAD relaxed 171 starts, of which 171 kept this phase, and r²SCAN+rVV10 refined 17.", "r²SCAN+rVV10": {"a_b_c_A": [5.236, 5.011, 5.071], "volume_per_cation_site_A3": 33.26, "by_element": {"Sc": {"coordination": 7.0, "bond_A": 2.152, "bader_charge_e": 2.14}, "Hf": {"coordination": 6.8, "bond_A": 2.132, "bader_charge_e": 2.73}, "Zr": {"coordination": 6.8, "bond_A": 2.147, "bader_charge_e": 2.69}, "O": {"coordination": 3.5, "bond_A": 2.137, "bader_charge_e": -1.35}, "F": {"coordination": 2.9, "bond_A": 2.211, "bader_charge_e": -0.82}}}, "r²SCAN": {"a_b_c_A": [5.246, 5.025, 5.085]}, "PBEsol": {"a_b_c_A": [5.229, 5.005, 5.064]}, "LDA": {"a_b_c_A": [5.189, 4.966, 5.021]}, "gap_eV": {"r²SCAN+rVV10": 4.51, "r²SCAN": 4.49, "PBEsol": 3.95, "LDA": 3.98, "HSE06": 5.66}, "last_filled_and_first_empty_levels'_shifts_from_the_polar_phase_eV": {"HSE06": [-0.11, -0.14]}, "lowest_sites_found": [{"what": "F", "bonded_sites": ["Hf", "Sc", "Zr"], "nearest_dopant_A": 2.0}, {"what": "F", "bonded_sites": ["Hf", "Hf", "Sc"], "nearest_dopant_A": 2.0}]}, "tetragonal (P4₂/nmc)": {"search": "PET-MAD relaxed 171 starts, of which 168 kept this phase, and r²SCAN+rVV10 refined 18.", "r²SCAN+rVV10": {"a_b_c_A": [5.192, 5.068, 5.07], "volume_per_cation_site_A3": 33.35, "by_element": {"Sc": {"coordination": 6.1, "bond_A": 2.114, "bader_charge_e": 2.14}, "Hf": {"coordination": 6.4, "bond_A": 2.129, "bader_charge_e": 2.74}, "Zr": {"coordination": 6.7, "bond_A": 2.156, "bader_charge_e": 2.7}, "O": {"coordination": 3.3, "bond_A": 2.14, "bader_charge_e": -1.36}, "F": {"coordination": 2.4, "bond_A": 2.162, "bader_charge_e": -0.81}}, "rms_shift_from_the_pure_phase_A": 0.13, "share_of_Hf_and_Zr_with_eight_bonds_of_those_that_vacancies_allow": 0.97}, "r²SCAN": {"a_b_c_A": [5.216, 5.08, 5.082]}, "PBEsol": {"a_b_c_A": [5.178, 5.062, 5.063]}, "LDA": {"a_b_c_A": [5.108, 5.02, 5.02]}, "gap_eV": {"r²SCAN+rVV10": 4.8, "r²SCAN": 4.82, "PBEsol": 4.23, "LDA": 4.16, "HSE06": 5.94}, "last_filled_and_first_empty_levels'_shifts_from_the_polar_phase_eV": {"HSE06": [-0.14, 0.11]}, "lowest_sites_found": [{"what": "F", "bonded_sites": ["Hf", "Sc", "Zr", "Zr"], "nearest_dopant_A": 2.1}, {"what": "F", "bonded_sites": ["Hf", "Hf", "Sc", "Zr"], "nearest_dopant_A": 2.1}]}, "non-polar orthorhombic (Pbcn)": {"search": "PET-MAD relaxed 171 starts, of which 171 kept this phase, and r²SCAN+rVV10 refined 18.", "r²SCAN+rVV10": {"a_b_c_A": [5.697, 4.945, 5.211], "volume_per_cation_site_A3": 36.7, "by_element": {"Sc": {"coordination": 5.9, "bond_A": 2.093, "bader_charge_e": 2.15}, "Hf": {"coordination": 5.8, "bond_A": 2.078, "bader_charge_e": 2.74}, "Zr": {"coordination": 5.8, "bond_A": 2.094, "bader_charge_e": 2.7}, "O": {"coordination": 2.9, "bond_A": 2.084, "bader_charge_e": -1.36}, "F": {"coordination": 2.9, "bond_A": 2.212, "bader_charge_e": -0.82}}}, "r²SCAN": {"a_b_c_A": [5.733, 4.942, 5.233]}, "PBEsol": {"a_b_c_A": [5.698, 4.94, 5.205]}, "gap_eV": {"r²SCAN+rVV10": 5.09, "r²SCAN": 5.05, "PBEsol": 4.52, "HSE06": 6.23}, "last_filled_and_first_empty_levels'_shifts_from_the_polar_phase_eV": {"HSE06": [-0.38, 0.16]}, "lowest_sites_found": [{"what": "F", "bonded_sites": ["Hf", "Hf", "Sc"], "nearest_dopant_A": 2.0}, {"what": "F", "bonded_sites": ["Hf", "Sc", "Zr"], "nearest_dopant_A": 2.0}]}}, "r²SCAN+rVV10_structure_of_the_polar_phase": {"cell_A": [[10.494, 0.0, 0.0], [0.0, 10.075, 0.0], [0.0, 0.0, 10.136]], "fractional_positions": {"Sc": "0.0224 0.0192 0.0067; 0.2277 0.5207 0.2552", "Hf": "0.0164 0.0099 0.4984; 0.9832 0.2397 0.7497; 0.0181 0.5071 0.4979; 0.9847 0.7430 0.2498; 0.2656 0.2427 0.5005; 0.2669 0.7409 0.4984; 0.4911 0.2383 0.2546; 0.4851 0.2403 0.7498; 0.5125 0.5081 0.0005; 0.5147 0.5092 0.4989; 0.4815 0.7391 0.2497; 0.7354 0.0099 0.7504; 0.7680 0.2398 0.9990; 0.7669 0.2411 0.5007; 0.7582 0.7371 0.0035", "Zr": "0.9858 0.2441 0.2492; 0.0160 0.5092 0.0024; 0.9862 0.7368 0.7421; 0.2334 0.0087 0.2504; 0.2318 0.0067 0.7494; 0.2636 0.2379 0.9913; 0.2340 0.5071 0.7492; 0.2636 0.7422 0.9999; 0.5163 0.0081 0.0015; 0.5154 0.0079 0.5005; 0.4840 0.7411 0.7494; 0.7384 0.0082 0.2484; 0.7340 0.5074 0.2512; 0.7337 0.5067 0.7516; 0.7654 0.7418 0.5000", "O": "0.1370 0.1486 0.1254; 0.1173 0.1465 0.3761; 0.1317 0.1447 0.6242; 0.1196 0.1502 0.8730; 0.0679 0.4122 0.1803; 0.1825 0.4103 0.4340; 0.0643 0.4104 0.6811; 0.1855 0.4126 0.9332; 0.1283 0.6523 0.1249; 0.1165 0.6482 0.3762; 0.1332 0.6447 0.6233; 0.1137 0.6449 0.8739; 0.0658 0.9136 0.1864; 0.1849 0.9123 0.4341; 0.0637 0.9100 0.6794; 0.1809 0.9105 0.9292; 0.3858 0.1153 0.1251; 0.3674 0.1088 0.3743; 0.3839 0.1069 0.6247; 0.3680 0.1038 0.8734; 0.4325 0.3408 0.4290; 0.3156 0.3373 0.6826; 0.4326 0.3395 0.9310; 0.3827 0.6063 0.1240; 0.3677 0.6077 0.3754; 0.3826 0.6046 0.6238; 0.3656 0.6056 0.8746; 0.3184 0.8424 0.1798; 0.4334 0.8405 0.4295; 0.3158 0.8387 0.6790; 0.4344 0.8406 0.9303; 0.6358 0.1456 0.1265; 0.6185 0.1455 0.3760; 0.6339 0.1458 0.6262; 0.6174 0.1443 0.8759; 0.5604 0.4097 0.1814; 0.6816 0.4091 0.4312; 0.5642 0.4100 0.6807; 0.6827 0.4104 0.9331; 0.6310 0.6438 0.1260; 0.6156 0.6452 0.3755; 0.6332 0.6430 0.6260; 0.6139 0.6437 0.8778; 0.5672 0.9096 0.1816; 0.6850 0.9115 0.4318; 0.5671 0.9110 0.6817; 0.6884 0.9095 0.9313; 0.8844 0.1096 0.1248; 0.8676 0.1062 0.3761; 0.8829 0.1045 0.6241; 0.8670 0.1065 0.8731; 0.8154 0.3416 0.1785; 0.9309 0.3413 0.4308; 0.8152 0.3382 0.6805; 0.9324 0.3422 0.9277; 0.8809 0.6075 0.1243; 0.8675 0.6060 0.3744; 0.8841 0.6030 0.6235; 0.8640 0.6154 0.8752; 0.8172 0.8394 0.1769; 0.9336 0.8408 0.4311; 0.8169 0.8391 0.6848", "F": "0.3148 0.3434 0.1839; 0.9353 0.8426 0.9346"}}, "notes_on_the_results": {"doubts": ["In LDA, the Pbcn phase relaxed to a structure nearer to the polar phase. It ended 0.05 Å rms from the pure polar phase, with 0 atoms over 0.7 Å from its sites, and 1% of the way to another variant of it."]}, "run_times": ["one phase's search with PET-MAD, and its r²SCAN+rVV10 relaxations in our DFT code, 20 runs (96 atoms): 661 to 3,701 s each on 8 vCPUs (AMD EPYC, Intel Xeon).", "tighter r²SCAN+rVV10 relaxations of the phases in our DFT code, 15 runs (96 atoms): 64 to 214 s each on 8 vCPUs (AMD EPYC, Intel Xeon).", "r²SCAN+rVV10 single points in our DFT code, with a search for lower electronic states and Bader charges (96 atoms): 2,883 s on 8 vCPUs (Intel Xeon).", "the phases, bands and saddle relaxed again in r²SCAN, in our DFT code, with steps from PET-MAD (96 atoms): 1,522 s on 8 vCPUs (AMD EPYC).", "tighter r²SCAN relaxations of the phases in our DFT code (96 atoms): 796 s on 8 vCPUs (Intel Xeon).", "r²SCAN single points in our DFT code, with a search for lower electronic states (96 atoms): 922 s on 8 vCPUs (AMD EPYC).", "the phases, bands and saddle relaxed again in PBEsol, in our DFT code, with steps from PET-MAD (96 atoms): 995 s on 8 vCPUs (AMD EPYC).", "tighter PBEsol relaxations of the phases in our DFT code (96 atoms): 302 s on 8 vCPUs (AMD EPYC).", "PBEsol single points in our DFT code, with a search for lower electronic states (96 atoms): 183 s on 8 vCPUs (AMD EPYC).", "the phases, bands and saddle relaxed again in LDA, in our DFT code, with steps from PET-MAD (96 atoms): 1,980 s on 8 vCPUs (AMD EPYC).", "tighter LDA relaxations of the phases in our DFT code (96 atoms): 185 s on 8 vCPUs (Intel Xeon).", "LDA single points in our DFT code, with a search for lower electronic states (96 atoms): 158 s on 8 vCPUs (AMD EPYC).", "HSE06 single points in our DFT code, with a search for lower electronic states (96 atoms): 6,732 s on 16 vCPUs (Intel Xeon).", "r²SCAN+rVV10 single points in our DFT code, with a search for lower electronic states, 3 runs (96 atoms): 163 to 397 s each on 8 vCPUs (AMD EPYC, Intel Xeon).", "HSE06 single points in our DFT code, with a search for lower electronic states (96 atoms): 79 s on one H100."]}